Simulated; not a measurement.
{"formula": "CsCrBr3", "space_group": "C2/c", "property": "magnetic ordering temperature, exchange couplings and magnons", "method": {"name": "r²SCAN+U+rVV10 (U = 1 eV on Cr) fit to collinear orders' energies, with a classical Monte Carlo", "program": "The DFT code and UppASD 6.0.2", "known_error": "On oxides and fluorides with a U it was mostly too low, and came within a quarter of the measured ordering temperature for 7 of 9 in our first test but only 1 of 11 in a second, where it gave 0.1 to 2 times the measured one, and it was far too high for a ferromagnetic iodide."}, "notes": ["These values belong to the calculated collinear order, which may well not be the real one, and another order would have others.", "The couplings are from the energies of collinear orders, with the relaxed crystal held. 12 runs were made, in cells of up to 20 atoms. The k-meshes have 18 to 36 points.", "The Curie–Weiss temperature is much rougher than an ordering temperature, and can have the wrong sign where couplings compete.", "A coupling's neighbours are the number of such pairs that an atom of its first site has, on average.", "With the same couplings, quantum spins S would have mean-field and Curie–Weiss temperatures (S + 1)/S times as large as these classical ones.", "With a U the couplings and magnons may still be too strong. Classical spins order too low, which can hide that in the temperature.", "The remaining notes are on the crystal's structure and ground state.", "In our tests on five chlorides and bromides, the gap in r²SCAN with a U was up to 1.5 eV too narrow.", "r²SCAN+U+rVV10 can choose the wrong magnetic order, or give one to a crystal that really has none.", "With a U, an order of the d orbitals can distort a crystal far more than it really does."], "caution": "Some of these results are doubtful; see the notes after them.", "structure": {"cell": {"a": 7.595, "b": 12.89, "c": 6.448, "beta": 92.05}, "sites": [["Cs", "4e", 0, 0.3364, 0.25], ["Cr", "4a", 0, 0, 0], ["Br", "4e", 0, 0.8428, 0.25], ["Br", "8f", 0.2474, 0.0852, 0.2187]], "relaxed_in": "r²SCAN+U+rVV10 (U = 1 eV on Cr)", "starting_structure": "a measured one from the Crystallography Open Database"}, "values": {"neel_temperature_K": null, "mean_field_temperature_K": 114, "curie_weiss_temperature_K": -120, "model_keeps_the_order": true, "magnon_bandwidth_meV": 14, "fastest_magnon_speed_km_per_s": 7.0, "mean_spins_with_what_they_induce_μB": {"Cr": 4.0}, "chief_couplings": [{"pair": "Cr–Cr", "distance_Å": 3.22, "neighbours": 2, "spins": "opposed", "J_meV": -15.1}, {"pair": "Cr–Cr", "distance_Å": 6.45, "neighbours": 2, "spins": "parallel", "J_meV": -0.38}]}, "ground_state": {"method": "r²SCAN+U+rVV10", "program": "dft", "energy_above_hull_meV_per_atom": 0, "magnetic_order": "antiferromagnetic"}, "notes_on_the_results": {"notes": ["They are fitted to E = −Σ J e·e over pairs of unit vectors, so a positive J favours parallel spins. There are 4 couplings, out to 7.5 Å, which take in those of longer bonds. Of the couplings, 2 are too small to tell from none, and taken as none. The fit misses the energies by 0.20 meV per spin, where those energies span 30 meV per spin.", "All of one atom's couplings add up to: Cr +29.4 meV. In such a sum each counts as positive where it favours this order. In the model, parallel spins lie 30 meV per spin above this order, with the structure held.", "In the model this order is stable against every small turn, so no spiral, canting or other order lies lower.", "In a classical Monte Carlo (UppASD) it orders at 4.2 K, against 114 K in mean field. Its couplings of over a twentieth of the strongest join the spins only into chains. The Monte Carlo's figure then rests on what little holds the order together, and on the shape of the sample that was simulated, so it isn't given as a value. Whether and where the real crystal orders would also depend on quantum fluctuations and on the anisotropy, which is left out.", "The magnons are from linear spin-wave theory without anisotropy. The long waves' speed in the slowest direction couldn't be settled.", "The remaining notes are on the crystal's structure and ground state.", "The crystal's relaxation began in space group P6_3mc with 10 atoms in the primitive cell, and didn't keep that symmetry."]}, "run_times": {"this_property": ["r²SCAN+U+rVV10 single point, 11 runs (spin-polarised): from 11 s (10 atoms, 36 k-points) to 21 s (20 atoms, 18 k-points) on 16 vCPUs (AMD EPYC), summing to 3.0 min.", "r²SCAN+U+rVV10 single point (10 atoms, 36 k-points, spin-polarised): 29 s on 4 vCPUs (AMD EPYC).", "UppASD, classical Heisenberg Monte Carlo temperature scan with the model's ground state and spin waves (2 spins and 4 couplings per cell, supercells of some thousands of spins): 16 s on 16 vCPUs (Intel Xeon).", "Together these used 54 vCPU-minutes."]}}